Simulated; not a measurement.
{"formula": "KCuS", "space_group": "Pnma", "property": "point defect", "of": {"defect": "Mg on Cu's site"}, "method": {"name": "HSE06 supercell at one k-point, with the atoms held where r²SCAN+rVV10 left them after a search in PBEsol, and corrected for its size", "program": "VASP 6.6.1, with our DFT code for the band gap and the permittivities, and pydefect 0.10.1 for the correction"}, "notes": ["Charges from +1 to −1 were calculated, in a supercell of 48 atoms whose images lie 12.1 Å apart. There, at one mean-value k-point, away from Γ, VASP relaxed ten defect structures with PBEsol, and then, with r²SCAN+rVV10, the best at each charge that the defect held. A relaxation stops, often at its first step in the second functional, once it is predicted to gain under 4 meV more in the first or 8 meV in the second, and that gain is counted. One that runs out of steps may have up to 50 meV left. The size correction (after Kumagai and Oba) uses a static permittivity of 5.1 to 6.7 by axis.", "Only the nearest neighbours are listed, so longer bonds may be left out.", "The remaining notes are on the crystal's structure and ground state.", "A real form can lie above another if it is made at high pressure or temperature. DFT can also misrank two forms, as r²SCAN puts rutile above anatase, and hcp Co above bcc.", "r²SCAN+rVV10 puts Cu's and Ag's filled d levels too high, so such a compound's gap is typically 0.6 to 1.1 eV too narrow, and can close."], "caution": "Some of these results are doubtful; see the notes after them.", "structure": {"cell": {"a": 10.629, "b": 5.224, "c": 6.179}, "sites": [["K", "4c", 0.1556, 0.25, 0.4791], ["Cu", "4a", 0, 0, 0], ["S", "4c", 0.4114, 0.25, 0.7278]], "relaxed_in": "r²SCAN+rVV10", "starting_structure": "a calculated one from the Materials Project"}, "values": {"host_band_gap_eV": 2.94, "stable_charges": [1, 0], "transition_levels": [{"charges": "+1/0", "above_valence_band_eV": 1.95, "below_conduction_band_eV": 0.99}]}, "ground_state": {"method": "r²SCAN+rVV10", "program": "our DFT code", "energy_above_hull_meV_per_atom": 24, "magnetic_order": "none"}, "notes_on_the_results": {"notes": ["VASP then ran HSE06 on three of the defect's structures and on the perfect cell, with the atoms held. Those are the states that were stable in r²SCAN or might become so, and the hybrid hasn't tested any other charge. The valence-band top is the perfect cell's highest level, moved by r²SCAN's step from its k-point to the true top, and the gap of 2.9 eV is HSE06's by our DFT code.", "As the Fermi level rises through the gap, the defect's charge goes from +1 to 0. (+1/0) lies 1.95 eV above the valence-band top and 0.99 eV below the conduction-band bottom. No negative state was found to be stable in the gap (though the crossing (0/−1) lies only 0.17 eV inside the conduction band).", "Counting from the valence-band top, the study from r²SCAN+rVV10's energies, in the same gap, has (+1/0) at 1.89 eV.", "At a charge of +1, it has 2 S at 2.31 Å and 2 Cu at 2.64 Å, where Cu had 2 S at 2.14 Å and 2 Cu at 2.61 Å. At a charge of 0, with one unpaired electron and 61% of the atoms' spin on one Mg, two S and one K, it has 2 S at 2.40 Å and 2 Cu at 2.72 to 2.78 Å, where Cu had 2 S at 2.14 Å and 2 Cu at 2.61 Å, and lies 0.7 Å off the site.", "HSE06 often makes so wide a gap too narrow, by a few tenths of an eV or, in the widest, by over 2 eV, so levels may lie further from one edge or both than is given, and one just inside the true gap may be missed.", "The remaining notes are on the crystal's structure and ground state.", "Another structure of this formula, one from Alexandria in space group Cmcm, lies 12 meV per atom below the crystal."], "on_the_method": {"known_error": "Twenty donors' levels were 0.13 eV from measured ones on average, but the eight deeper than 0.1 eV were 0.3 off and the worst 1.2."}}, "run_times": {"this_property": ["Our DFT code, r²SCAN single point, 2 runs (12 atoms): 11 s (36 k-points) and 14 s (108 k-points) on 4 vCPUs (AMD EPYC).", "Our DFT code, r²SCAN single point with band energies (12 atoms, 36 k-points, bands at 67 k-points): 7 s on 16 vCPUs (AMD EPYC).", "Our DFT code, r²SCAN single point with band energies (12 atoms, 36 k-points, bands at 15 k-points): 12 s on 4 vCPUs (AMD EPYC).", "Our DFT code, HSE06 single point with band energies (12 atoms, 32 k-points, bands at 1 k-point): 89 s on 16 vCPUs (AMD EPYC).", "Our DFT code, r²SCAN single point with band energies (12 atoms, 64 k-points, bands at 4 k-points): 13 s on 4 vCPUs (AMD EPYC).", "Our DFT code, r²SCAN DFPT Γ-point phonons, permittivity and Born charges with their ground state (12 atoms, 48 k-points, further k-points of its own for the field's response): 76 s on 16 vCPUs (AMD EPYC).", "pydefect, finite-size charge corrections, 11 runs: 2 to 3 s each on 4 vCPUs, summing to 23 s.", "Its runs, timed or not, include those on the perfect crystal, and the semilocal search for the defect's structures."]}}